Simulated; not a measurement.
{"formula": "Cs3KAu6S5", "space_group": "P31m", "property": "Mössbauer parameters", "of": {"nucleus": "197Au"}, "method": {"name": "r²SCAN+rVV10", "program": "dft", "known_error": "Those of linear gold(I) were 11 to 38% too small, and those of square-planar gold(III) up to 1.9 mm/s off, most of all where the measured one is near zero."}, "notes": ["Spin–orbit coupling is left out, which can move the gradients at and beside Au. In our tests it moved some heavy elements' by next to nothing, and Bi's in Bi₂Se₃ by over half.", "The line was fitted to shifts from −1.47 to +2.45 mm/s, so one outside that range may be further off.", "The remaining notes are on the crystal's structure and ground state.", "The gap in r²SCAN+rVV10 is typically 20 to 30% too narrow, by our tests."], "caution": "The crystal's structure or ground state is in some doubt; see the notes after the results.", "structure": {"cell": {"a": 10.306, "c": 4.987}, "sites": [["Cs", "3c", 0.4029, 0, 0], ["K", "1a", 0, 0, 0.2819], ["Au", "6d", 0.1698, 0.7239, 0.5199], ["S", "2b", "1/3", "2/3", 0.3017], ["S", "3c", 0.7711, 0, 0.7374]], "relaxed_in": "r²SCAN+rVV10", "starting_structure": "a calculated one, made by putting other elements into a structure from the Materials Project or the Crystallography Open Database and relaxing it with the learned potential PET-OMat"}, "values": {"sites": {"Au": {"isomer_shift_mm_per_s": null, "quadrupole_splitting_mm_per_s": -5.87, "Vzz_1e21_V_per_m2": -55.3, "asymmetry": 0.11, "Vzz_axis": "towards a neighbouring S"}}}, "ground_state": {"method": "r²SCAN+rVV10", "program": "dft", "energy_above_hull_meV_per_atom": 15, "magnetic_order": "none"}, "notes_on_the_results": {"notes": ["The parameters are for atoms at rest. Velocities are for the γ ray of 77.3 keV. The splitting has the sign of eQVzz, for the ground level's tabulated quadrupole moment Q of +547 mb (Stone, IAEA, INDC(NDS)-0833, 2021).", "At Au the isomer shift comes out as +3.34 mm/s.", "By Löwdin's projections in the DFT code, Au's d orbitals hold 9.64 electrons, and dxy + dx²−y² − (dxz + dyz)/2 − dz² is +0.25, with z along the axis of Vzz. These counts move charge from anions to cations, so they compare only between sites with like neighbours, and to about 0.03 electron. A positive imbalance makes Vzz more positive, but uneven p orbitals, which aren't counted, often outweigh it.", "The isomer shift is against a source in Pt, from the density at the nucleus by a straight line that is fitted to the measured shifts of 12 sites. It misses those by nearly a fifth of their range, so the shift isn't given as a value.", "The remaining notes are on the crystal's structure and ground state.", "The crystal's relaxation moved far from the starting structure."]}, "run_times": {"this_property": ["r²SCAN+rVV10 single point with electric field gradients (15 atoms, 128 k-points): 56 s on 4 vCPUs (Intel Xeon).", "r²SCAN+rVV10 single point (15 atoms, 128 k-points): 22 s on 16 vCPUs (Intel Xeon).", "Together these used 9.6 vCPU-minutes."]}}